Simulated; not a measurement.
{"formula": "LaCu2Al9", "space_group": "I4_1/amd", "property": "optical response and colour of a metal", "method": {"name": "r²SCAN", "program": "dft", "known_error": "In our tests on 21 metals, its reflectance near 633 nm missed the measured one by 4 percentage points in the median, but by 19 to 28 in copper, TiN and AuAl₂, and in an earlier test by 38 in VN."}, "notes": ["The spectrum is that of independent particles, without local fields or spin–orbit coupling. The free electrons' damping isn't calculated, but taken as 0.1 eV. The transitions between bands are smeared by 0.1 eV, and their lifetimes, which would smooth peaks and dips, are left out.", "A reflectance is a flat surface's at normal incidence, and the colour is that of its mirror reflection in daylight. They and ε are means over polarisations. The film is free-standing and has that mean ε, and the sunlight is AM1.5G. The sphere is far smaller than the wavelength, and a value for a range is a mean over photon energy. The dip is the lowest clear local minimum from 390 to 750 nm, and its place is only rough.", "r²SCAN misplaces the f levels of La, so the transitions from or to them are unreliable.", "The lowest plasmon is taken as the first energy at which ε₁ rises through zero with an ε₂ under 2, or under 5 if that zero is sharp. The strongest peak of energy loss can lie far higher. Over 8 eV ε₁ often grazes zero, so the plasmon can be many eV wide, and another zero could have counted. Its energy hasn't been tested against measurement."], "structure": {"origin_choice": 2, "cell": {"a": 10.693, "c": 7.058}, "sites": [["La", "4a", 0, 0.75, 0.125], ["Cu", "8d", 0, 0, 0.5], ["Al", "4b", 0, 0.25, 0.375], ["Al", "32i", 0.1234, 0.0491, 0.1857]], "relaxed_in": "r²SCAN", "starting_structure": "a calculated one from the Alexandria database"}, "values": {"unscreened_plasma_energy_of_free_electrons_eV": 4.26, "least_unscreened_plasma_energy_over_polarisations_eV": 3.62, "polarisation_of_plasmon_and_onset": "along c", "lowest_plasmon_eV": 14.76, "interband_onset_eV": null, "reflectance_percent": {"450 nm": 70, "550 nm": 76, "633 nm": 78, "650 nm": 78}, "permittivity_at_633_nm": {"ε1": -26, "ε2": 26}, "dip_in_reflectance": {"wavelength_nm": 420, "reflectance_percent": 69}, "interband_ε2": {"0.5 eV": 197, "0.75 eV": 130, "1 eV": 94, "1.25 eV": 62, "1.5 eV": 44, "2 eV": 25, "3 eV": 16, "5 eV": 5.2}, "plasmonic_quality_−ε1/ε2_at_633_nm": 1.0, "colour_CIELAB": {"L*": 90, "a*": 1, "b*": 5, "C*": 5}, "sunlight_absorbed_by_an_opaque_piece_percent": 22, "daylight_through_a_10_nm_film_percent": 16, "width_of_hyperbolic_range_eV": 0.0, "absorption_of_a_small_sphere_in_water_um2_per_um3": {"400 to 700 nm": 9.5, "700 to 1350 nm": 1.8}, "mean_interband_ε2_from_800_to_2500_nm": 98}, "ground_state": {"method": "r²SCAN", "program": "dft", "energy_above_hull_meV_per_atom": 49, "magnetic_order": "none"}, "notes_on_the_results": {"notes": ["The free electrons' plasma energy is 4.26 eV (3.6 across c and 5.3 along c). The plasmon is given for light polarised along c, where the crystal conducts best. With the transitions between bands, the lowest plasmon lies at 14.76 eV, where that polarisation's ε₁ rises through zero and ε₂, with the free electrons' part, is 0.26.", "For light polarised along c, the ε₂ of the transitions between bands is already over 1 at 0.3 eV, the lowest energy that is looked at, so no onset is given. A clear window, in which it stays under 1 just above the plasmon, is looked for only where the plasmon lies under 5 eV.", "At 633 nm, depending on the polarisation, it reflects 77% across c and 81% along c, a contrast of 5 points by the unrounded values.", "The absorption of a small sphere of it in water has no strong, clear peak between 0.5 and 5 eV, but rises to 71 μm² per μm³ by 5 eV. The sphere's plasmon needs ε₁ near −3.5 and a small ε₂."]}, "run_times": {"this_property": ["r²SCAN single point with independent-particle optics (24 atoms, 160 k-points, 80-point k-mesh for the optics, 223 bands, k·p interpolation between the k-points): 46 s on 16 vCPUs (AMD EPYC)."]}}